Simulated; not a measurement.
{"formula": "Tl3NpSn2S6", "space_group": "C2/m", "property": "band gap", "method": {"name": "HSE06, without phonons or spin–orbit coupling", "program": "dft", "known_error": "In our tests HSE06 left no gap in two magnets that are measured to have one of about 1 eV or more."}, "notes": ["The calculation keeps the crystal's symmetry, so it could miss a gap that needs orbitals or charges to order, or atoms to pair.", "The remaining notes are on the crystal's structure and ground state.", "A partly filled 5f shell has several states in r²SCAN, and a calculation can end in one that is up to 0.1 eV per atom above the lowest, with another gap and another ranking of the magnetic orders.", "The ground state's moments on neptunium are the spins alone, without the orbital moments that spin–orbit coupling brings. The real moments on neptunium, and their order, may be quite different, or they may vanish.", "r²SCAN+rVV10 can give a metal moments that are too large, or that the real one lacks, and can choose the wrong order."], "structure": {"cell": {"a": 7.053, "b": 12.173, "c": 7.638, "beta": 107.58}, "sites": [["Tl", "2a", 0, 0, 0], ["Tl", "4g", 0, 0.3303, 0], ["Np", "2d", 0, 0.5, 0.5], ["Sn", "4h", 0, 0.1666, 0.5], ["S", "4i", 0.2468, 0, 0.7038], ["S", "8j", 0.2263, 0.339, 0.6985]], "relaxed_in": "r²SCAN+rVV10", "starting_structure": "a calculated one from the Alexandria database"}, "values": {"band_gap_eV": 0.0}, "ground_state": {"method": "r²SCAN+rVV10", "program": "dft", "energy_above_hull_meV_per_atom": 44, "band_gap_eV": 0.0, "band_gap_with_spin_orbit_eV": 0.0, "magnetic_order": "antiferromagnetic"}, "notes_on_the_results": {"notes": ["The remaining notes are on the crystal's structure and ground state.", "The ground state's Fermi level lies about 0.3 eV below a gap of about 0.6 eV, with 2 holes between them for every 24 atoms. r²SCAN puts the filled 5f levels of neptunium too high and the empty ones too low, which can close a gap."]}, "run_times": {"this_property": ["HSE06 single point with band energies, 2 runs (24 atoms, 18 k-points, bands at 13 k-points, spin-polarised): 23 to 27 min each on 32 vCPUs (Intel Xeon).", "PBEsol+U single point, with its SCF unconverged (24 atoms, 4 k-points, spin-polarised): 3.5 min on 4 vCPUs (Intel Xeon).", "PBEsol+U single point, 3 runs (24 atoms, 4 k-points, spin-polarised): 56 s to 7.7 min each on 4 vCPUs (Intel Xeon), summing to 14 min.", "PBEsol+U search for the lowest filling of the orbitals (24 atoms, 4 k-points, spin-polarised, light settings): 6.9 min on 4 vCPUs (Intel Xeon).", "Together these used 28 vCPU-hours."]}}